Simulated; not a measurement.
{"formula": "HoAl3", "space_group": "R-3m", "property": "Seebeck coefficient against doping and temperature", "of": {"carriers": "electrons"}, "method": {"name": "Boltzmann equation at a constant relaxation time, on HSE06's bands without spin–orbit coupling, as our own script fitted them to its levels and r²SCAN's", "program": "Our DFT code and BoltzTraP2 26.3.1", "known_error": "In our tests on five undoped semimetals at 300 K, it had the wrong sign in two, and missed the measured coefficients by 8 to 79 μV/K, while it gave another, Fe₂VAl, a false gap of about 1 eV. In later tests with our DFT code on ScAs and WSi₂, whose bands overlap by over 1 eV, it had the right signs, and missed their small coefficients by up to 7 μV/K. Our only test on a doped crystal whose bands overlap by over 0.1 eV in r²SCAN was Cu₃SbSe₄, which is really a semiconductor, and there it missed measured coefficients by up to 370 μV/K. Those tests were with spin–orbit coupling."}, "notes": ["Each mass is that of one parabolic band with as many electrons and the same conductivity or Seebeck coefficient. Those are of the electrons alone, and count the undoped crystal's own among them.", "The values without an axis are for grains of all orientations side by side.", "While one sign of carrier conducts, the coefficient depends on how the relaxation time changes with energy, and not on its length. The second set of values has scattering in proportion to the density of states, which in doped crystals missed measurements by more, nearly always falling short, and sometimes had the wrong sign. Among undoped semimetals it had the measured sign in CoSi, NbP, NbAs, TaAs and ScAs, but on r²SCAN's bands not in Fe₂VAl.", "Doping only moves the Fermi level in the static crystal's bands, which is crude at 10²¹ per cm³. Phonon drag and polarons are left out, and whether the crystal can be so doped or so heated isn't calculated.", "The remaining notes are on the crystal's structure and ground state.", "Ho is calculated as trivalent, with its 4f electrons held in the core, so their moment and levels are left out. Its PAW file is pslibrary's, regenerated with an added f projector that was set by agreement with VASP."], "caution": "Some of these results are doubtful; see the notes after them.", "structure": {"cell": {"a": 6.127, "c": 21.019}, "sites": [["Ho", "3a", 0, 0, 0], ["Ho", "6c", 0, 0, 0.2183], ["Al", "9e", 0.5, 0, 0], ["Al", "18h", 0.1476, 0.8524, 0.5564]], "relaxed_in": "r²SCAN", "starting_structure": "a calculated one from the Materials Project"}, "values": {"seebeck_coefficient_microvolt_per_K": null}, "ground_state": {"method": "r²SCAN", "program": "our DFT code", "energy_above_hull_meV_per_atom": 0, "magnetic_order_without_4f_moments": "none"}, "notes_on_the_results": {"notes": ["The interpolation misses further points by about 33 meV, which is more than our check allows. So the figures are only a guide, and aren't counted as this crystal's values.", "The bands are r²SCAN's, corrected by a fit to HSE06's own levels at 75 k-points. Near the edges the fit misses a point that is left out of it by about 10 meV, on average.", "The bands have an overlap of 1.81 eV, against an overlap of 1.65 eV in r²SCAN. A narrow gap or an overlap can change much with the method, and these results with it. The 4f electrons of Ho are held in the core. That leaves out their moments, which would scatter the carriers, and their levels, which may lie in the gap and trap them.", "Within 0.3 eV of their bottom, the conduction bands have minima at the zone-boundary point k = (0, 0, 1.5) (one valley). Here k is in the reciprocal axes of the conventional cell. Valleys with a barrier of under 15 meV between them count as one.", "These bands leave out spin–orbit coupling, which our DFT code can't give with the PAW files that we made to hold 4f in the core. It would change the coefficient wherever it splits or moves a band's edge. In VASP's r²SCAN, the bands have an overlap of 1.64 eV with it, and an overlap of 1.64 eV without.", "BoltzTraP2 interpolated the bands from 697 k-points that symmetry leaves distinct, and misses further points in and around the overlap by about 33 meV.", "If the real crystal has a gap, even HSE06 may leave it too narrow or closed, since the structure was relaxed without one, which can move the bonds that set it.", "The undoped crystal's own electrons and holes change the coefficient by 10 μV/K or more up to 10²¹ per cm³ at 300 K, up to 10²¹ at 600 K and up to 10²¹ at 900 K, and the second set's often at heavier doping and lower temperature too. Those values, of which some even have their sign reversed, hang on the overlap, and on giving electrons and holes the same relaxation time.", "The undoped values hang on the overlap, and the coefficient above all on the assumption that electrons and holes have the same relaxation time.", "No doping that was calculated gives the coefficient the carriers' own sign, so they have no power factor."]}, "run_times": {"this_property": ["Our DFT code, r²SCAN single point with band energies, 4 runs (12 atoms, 245 k-points): from 13 s (bands at 7 k-points) to 31 s (bands at 41 k-points) on 4 vCPUs (Intel Xeon), summing to 88 s.", "Our DFT code, r²SCAN single point with band energies, 3 runs (12 atoms, 245 k-points): from 7 s (bands at 259 k-points) to 26 s (bands at 258 k-points) on 16 vCPUs, summing to 46 s.", "Gaussian-process model of a hybrid's correction to the bands, 4 runs: 1 to 2 s each on 4 vCPUs (AMD EPYC), summing to 7 s.", "Our DFT code, HSE06 single point with band energies, 3 runs (12 atoms, 36 k-points, light settings): from 2.1 min to 3.1 min (both of those: bands at 20 k-points) on 16 vCPUs, summing to 7.4 min.", "BoltzTraP2, band interpolation and Boltzmann transport (12 atoms, 14 bands, 697 irreducible k-points): 20 s on 4 vCPUs (AMD EPYC).", "BoltzTraP2, band interpolation and search for valleys (12 atoms, 14 bands, 697 irreducible k-points): 14 s on 4 vCPUs (AMD EPYC).", "Together these used 2.3 vCPU-hours."]}}